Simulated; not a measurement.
{"formula": "GdHSe", "space_group": "P-6m2", "property": "magnetic ground state among collinear orders", "method": {"name": "r²SCAN", "program": "dft", "known_error": "On compounds whose moments are Gd's in our tests, it told rightly whether a magnet has a net moment or is an antiferromagnet in 74 of 88, and gave a net moment to 14 of the 68 antiferromagnets. Its competing phases and elements may have used any of our builds. Put on one zero, their energies agreed within 0.13 meV per atom in nine of ten, but about one magnetic run in fifty ended in another state."}, "notes": ["The moments are spins alone, and a site's is that within a sphere whose radius is about 0.4 of its atom's shortest bond.", "The gap in r²SCAN is typically 20 to 30% too narrow, by our tests."], "caution": "Some of these results are doubtful; see the notes after them.", "structure": {"cell": {"a": 3.882, "c": 3.954}, "sites": [["Gd", "1a", 0, 0, 0], ["H", "1c", "1/3", "2/3", 0], ["Se", "1f", "2/3", "1/3", 0.5]], "relaxed_in": "r²SCAN", "starting_structure": "a calculated one from the Materials Project"}, "values": {"magnetic_order": "antiferromagnetic", "kind_of_order_is_decided_in_this_method": true, "net_moment_μB_per_formula_unit": 0.0, "site_moments_μB": {"Gd": [6.86, -6.86]}, "list_of_orders": [{"order": "the ground state's order (spins opposed in 2/3 of the Gd–Gd pairs at 3.88 Å, none at 3.95 Å, 2/3 at 5.54 Å and 2/3 at 6.72 Å)", "energy_meV_per_magnetic_atom": -4.6}, {"order": "spins opposed in 2/3 of the Gd–Gd pairs at 3.88 Å, all at 3.95 Å, 1/3 at 5.54 Å and 1/3 at 6.72 Å", "energy_meV_per_magnetic_atom": -4.4}, {"order": "spins opposed in 2/3 of the Gd–Gd pairs at 3.88 Å, all at 3.95 Å, 1/3 at 5.54 Å and 2/3 at 6.72 Å", "energy_meV_per_magnetic_atom": -4.2}, {"order": "spins opposed in 2/3 of the Gd–Gd pairs at 3.88 Å, none at 3.95 Å, 2/3 at 5.54 Å and 1/3 at 6.72 Å", "energy_meV_per_magnetic_atom": -4.2}, {"order": "parallel spins", "energy_meV_per_magnetic_atom": 0}]}, "ground_state": {"method": "r²SCAN", "program": "dft", "energy_above_hull_meV_per_atom": 0}, "notes_on_the_results": {"notes": ["By their coarse meshes of k-points, the list's energies can be several meV off.", "Learned potentials relaxed some other structures of this formula and put them higher, and DFT didn't calculate them, so one may still be lower.", "Spins are opposed in 2/3 of the Gd–Gd pairs at 3.88 Å and in none at 3.95 Å. The spins form alternating (100) layers, 3.4 Å apart.", "This is the lowest state found from six collinear starts. The list's distances and energies, per Gd, are from rougher runs with fewer k-points, on the structure relaxed from parallel spins. With the full k-points, and relaxed only where that promised a gain, this state lies 4.4 meV per Gd below parallel spins. Relaxing this order promised next to no gain, so its structure is the one to which the parallel start relaxed. The list leaves out further states, from −3.4 up."]}}